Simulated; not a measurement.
{"formula": "MgZr3N", "space_group": "C2/m", "property": "optical response and colour of a metal", "method": {"name": "r²SCAN", "program": "dft", "known_error": "In our tests on 21 metals, its reflectance near 633 nm missed the measured one by 4 percentage points in the median, but by 19 to 28 in copper, TiN and AuAl₂, and in an earlier test by 38 in VN."}, "notes": ["The spectrum is that of independent particles, without local fields or spin–orbit coupling. The free electrons' damping isn't calculated, but taken as 0.1 eV. The transitions between bands are smeared by 0.1 eV, and their lifetimes, which would smooth peaks and dips, are left out.", "A reflectance is a flat surface's at normal incidence, and the colour is that of its mirror reflection in daylight. They and ε are means over polarisations. The film is free-standing and has that mean ε, and the sunlight is AM1.5G. The sphere is far smaller than the wavelength, and a value for a range is a mean over photon energy.", "The lowest plasmon is taken as the first energy at which ε₁ rises through zero with an ε₂ under 2, or under 5 if that zero is sharp. The strongest peak of energy loss can lie far higher. Over 8 eV ε₁ often grazes zero, so the plasmon can be many eV wide, and another zero could have counted. Its energy hasn't been tested against measurement."], "caution": "The crystal's structure or ground state is in some doubt; see the notes after the results.", "values": {"unscreened_plasma_energy_of_free_electrons_eV": 2.11, "least_unscreened_plasma_energy_over_polarisations_eV": 1.78, "polarisation_of_plasmon_and_onset": "in the direction in which the crystal conducts best", "lowest_plasmon_eV": 14.19, "interband_onset_eV": null, "reflectance_percent": {"450 nm": 51, "550 nm": 53, "633 nm": 54, "650 nm": 54}, "permittivity_at_633_nm": {"ε1": 0.46, "ε2": 21}, "interband_ε2": {"0.5 eV": 46, "0.75 eV": 39, "1 eV": 32, "1.25 eV": 29, "1.5 eV": 23, "2 eV": 20, "3 eV": 11, "5 eV": 6.2}, "colour_CIELAB": {"L*": 78, "a*": 0, "b*": 2, "C*": 2}, "sunlight_absorbed_by_an_opaque_piece_percent": 45, "daylight_through_a_10_nm_film_percent": 24, "width_of_hyperbolic_range_eV": 0.0, "absorption_of_a_small_sphere_in_water_um2_per_um3": {"400 to 700 nm": 17, "700 to 1350 nm": 5.2}, "mean_interband_ε2_from_800_to_2500_nm": 33}, "structure": {"cell": {"a": 10.58, "b": 4.708, "c": 8.161, "beta": 113.34}, "sites": [["Mg", "4i", 0.1108, 0, 0.4404], ["Zr", "4i", 0.1439, 0, 0.9358], ["Zr", "4i", 0.353, 0, 0.3276], ["Zr", "4i", 0.3928, 0, 0.8088], ["N", "4i", 0.3789, 0, 0.0742]], "relaxed_in": "r²SCAN", "starting_structure": "a calculated one from the Alexandria database"}, "ground_state": {"method": "r²SCAN", "program": "dft", "energy_above_hull_meV_per_atom": 64, "magnetic_order": "none"}, "notes_on_the_results": {"notes": ["The free electrons' plasma energy is 2.11 eV (2.5 at 7° from c, 2.0 nearly perpendicular to the bc plane and 1.8 along b). The plasmon is given for light polarised in the direction in which the crystal conducts best. That polarisation's ε₁ first rises through zero at 0.58 eV, but with an ε₂ of 47 that is too damped to count as a plasmon. The lowest zero that is sharp, or has little loss, is the plasmon at 14.19 eV.", "For light polarised in the direction in which the crystal conducts best, the ε₂ of the transitions between bands is already over 1 at 0.3 eV, the lowest energy that is looked at, so no onset is given. A clear window, in which it stays under 1 just above the plasmon, is looked for only where the plasmon lies under 5 eV.", "At 633 nm, by axis, ε is −2.4 + 22i nearly perpendicular to the ab plane, 1.2 + 23i along b and 2.6 + 18i at 7° from a. Depending on the polarisation, the reflectance runs from 50 to 57%, a contrast of 7 points.", "The absorption of a small sphere of it in water has no strong, clear peak between 0.5 and 5 eV, but rises to 63 μm² per μm³ by 5 eV. The sphere's plasmon needs ε₁ near −3.5 and a small ε₂.", "From 5.26 eV to 6.57 eV, ε₁ is negative for one polarisation and positive for another, and that is the widest of several such stretches. But to count as hyperbolic it has to be larger in size than ε₂ in both, and no such range is 0.05 eV wide. Within that stretch it comes nearest at 6.15 eV, where ε is −0.92 + 5.8i along b and 1.2 + 7.5i at 16° from c.", "The remaining notes are on the crystal's structure and ground state.", "Another structure of this formula, one built by analogy with a form of Zr₃ZnN, in space group Cmcm, lies 30 meV per atom below the crystal."]}, "run_times": {"this_property": ["r²SCAN single point with independent-particle optics (10 atoms, 360 k-points, 137 bands, k·p interpolation between the k-points): 39 s on 16 vCPUs (AMD EPYC)."]}}